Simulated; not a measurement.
{"formula": "KCaPO4", "space_group": "Pnma", "property": "refractive index and optical absorption", "method": {"name": "r²SCAN by independent particles, moved to HSE06's gap, without excitons, local fields, phonons or spin–orbit coupling", "program": "dft", "known_error": "In our tests on 54 crystals with direct gaps over 1.2 eV, it missed the refractive index measured below the gap by 3% on average, while Abbe numbers were about a quarter too high, and absorption near the edge was often only half the measured."}, "notes": ["The onsets share the error of HSE06's gap. In our tests on 19 crystals other than halides to which it gave over 6 eV, HSE06 missed the measured gap, mostly an edge of absorption, by 0.65 eV on average, and was usually too narrow.", "The remaining notes are on the crystal's structure and ground state.", "The gap in r²SCAN is typically 20 to 30% too narrow, by our tests."], "values": {"refractive_index_at_long_wavelengths": 1.65, "electronic_permittivity": 2.72, "refractive_index_at_589_nm": 1.66, "refractive_index_at_589_nm_by_polarisation": {"along a": 1.67, "along b": 1.65, "along c": 1.66}, "birefringence_at_long_wavelengths": 0.016, "birefringence_at_589_nm": 0.016, "abbe_number": 74, "onset_of_direct_absorption_at_1_per_μm_eV": 7.63, "onset_above_band_gap_eV": 0.42, "onset_of_direct_absorption_at_10_per_μm_eV": 8.31, "direct_absorption_at_589_nm_per_μm": 0, "efficiency_of_an_ideal_solar_cell_0.5_μm_thick_by_direct_absorption_percent": 0.0}, "structure": {"cell": {"a": 7.079, "b": 5.478, "c": 9.307}, "sites": [["K", "4c", 0.151, 0.25, 0.0848], ["Ca", "4c", 0.001, 0.25, 0.6992], ["P", "4c", 0.2218, 0.25, 0.4194], ["O", "4c", 0.0067, 0.25, 0.4356], ["O", "4c", 0.3103, 0.25, 0.572], ["O", "8d", 0.2157, 0.5184, 0.8366]], "relaxed_in": "r²SCAN", "starting_structure": "a guess, made by putting other elements into another crystal's structure, and relaxing or resizing it with learned potentials"}, "ground_state": {"method": "r²SCAN", "program": "dft", "energy_above_hull_meV_per_atom": 0, "magnetic_order": "none"}, "notes_on_the_results": {"notes": ["Every transition is moved up by 1.08 eV, which makes the least direct gap 7.22 eV, as in HSE06. That is also its band gap.", "The transition across r²SCAN's least direct gap, at Γ, is forbidden or nearly so: its Kane energy 2|p|²/m is under 0.01 eV. The first transition at that point whose mean Kane energy is 1 eV or more lies 1.31 eV higher.", "Direct absorption that is under 1 per μm, but can still matter in a thick piece, begins at the least direct gap of 7.22 eV.", "Some polarisation reaches 1 per μm at 7.55 eV, and at 8.19 eV all of them do, a spread of 0.64 eV. By axis, it is first reached at 8.19 eV along a, 7.55 eV along b and 7.76 eV along c.", "Up to 14 eV, the mean ε₂, smoothed by 0.1 eV, has peaks of 2.3 at 8.9 eV and 3.3 at 11.1 eV."]}, "run_times": {"this_property": ["HSE06 single point with band energies (28 atoms, 18 k-points, bands at 5 k-points): 27 s on 16 vCPUs (Intel Xeon).", "r²SCAN single point with independent-particle optics (28 atoms, 48 k-points, 24-point k-mesh for the optics, 201 bands, k·p interpolation between the k-points): 53 s on 4 vCPUs (AMD EPYC).", "r²SCAN single point with independent-particle optics (28 atoms, 48 k-points, 1 k-point for the optics, 76 empty bands): 20 s on 4 vCPUs (AMD EPYC).", "Together these used 12 vCPU-minutes."]}}